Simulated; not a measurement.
{"property": "capture of carriers at a defect's level", "host": "α-quartz SiO₂", "formula": "SiO2", "space_group": "P3_221", "defect": "Mg on a site of Si next to S on a site of O", "symbol": "Mg_Si–S_O", "level": "(+1/0)", "method": "Every value is calculated by DFT, and not measured, in our plane-wave PAW DFT code. Each is under its method's name: the screened hybrid HSE06; DD-r²SCAN, which is r²SCAN with a share of 1/ε∞ = 0.417 of unscreened exact exchange; the middle-range hybrid HISS; or plain r²SCAN, whose gap is too narrow. The cell has 144 sites, on r²SCAN's lattice, with one mean-value k-point and smooth cutoffs centred on 510 eV (HSE06 and HISS) and 540 eV (DD-r²SCAN and r²SCAN). Each charge's start came from a search of many sites, shapes and spins in r²SCAN and HSE06, on an earlier build. HSE06 relaxed those starts. To find two states that a downhill path joins, one charge's structure is then given the other charge and relaxed. Each method relaxed both states at those spins, and followed each along the line through the minima, with closed shells kept unpolarised. Lower electronic states were searched for at both minima's structures, and not at the other points. The points take a looser SCF tolerance than the default, which moved a test's energy by under 0.2 meV. Where the carrier leaves its orbital on the defect, the difference of the two curves is extended as a straight line. Levels have Kumagai and Oba's correction (Phys. Rev. B 89, 195205), and count from that method's own band edges. The ions beyond the cell are added, as a second vibration that a point charge displaces, to the relaxation energies, Huang–Rhys factors, light, barriers and cross-sections. Cross-sections follow Alkauskas, Yan and Van de Walle (Phys. Rev. B 90, 075202), on each method's anharmonic curves. All take HSE06's electron–phonon coupling with the bands within 26 meV of the edge, uncorrected for the cell's charge, and a point charge's Sommerfeld factor at HSE06's harmonic mean mass. That analysis is by our own code. There is no spin–orbit coupling, dispersion term, vibrational entropy or narrowing of the gap by vibrations.", "lab_check": {"result": "This kind missed most of the marks that were set before it was compared with measurements. Only its levels passed. The figures are HSE06's, mostly for Si, Ge and GaN, and no gate oxide or silicon nitride was checked.", "levels": "Passed in HSE06 and DD-r²SCAN, and missed in the other two. 55 of 57 were found, and missed by 0.13 eV on average (10% of the gap), and by up to 0.67. DD-r²SCAN's missed by 0.13, HISS's by 0.18 and r²SCAN's by 0.28. Differences within a host missed by 0.14 eV, which is 90% of their mean size, though those over 0.2 eV had the right sign in 93% of pairs. The only three in oxides (Ga₂O₃ and ZnO) were all about 0.4 eV too shallow (34 to 71% of their depth). HSE06's gaps of GaN and AlN are 8% too narrow, and the other hybrids' 5 to 16% too wide. Oxides' gaps may be further off.", "relaxation_energies": "Missed. 20 were too large by 0.17 eV on average (53% of the measured mean), as an offset and not a factor, and the other hybrids' were larger still. In GaN about 0.07 eV of that comes from how the measured ones are defined. Changes within a host were good to 28%, and those over 0.1 eV had the right sign in 96% of pairs. Ten phonon energies were 37% too low, largely as they leave out the ions beyond the cell.", "light": "Missed. All 16 energies were too low, by 0.45 eV on average (17%; DD-r²SCAN's missed by 12% and HISS's by 11%) and by up to 1.3 in ZnO, though changes over 0.2 eV within a host all had the right sign. Ten widths in GaN were within 11% on average, but their order was unreliable.", "cross_sections": "Missed badly. 30 of 44 got a value. The 16 that release under three times their relaxation energy were off by a median factor of 10, and by up to 10⁵. The other 14 were off by a median factor of about 6,000, and by up to 10¹⁰ or more, nearly all too low, as were all 7 at attractive centres.", "barriers": "Missed. The cross-sections' own had a value for only 11, which missed by 0.02 eV on average, or as much as their size. Of the 16 classical barriers on the curves, 8 were under 0.1 eV, and the rest were 0.12 to 2.3 eV. So a high barrier or a small cross-section here doesn't show that the real capture is slow."}, "known_error": "A random sample, of 69 levels of 25 defects, was repeated in HSE06 in a cell about twice as large, at one k-point. In gaps over 2 eV the levels moved by 0.3% of the gap on average, the relaxation energies by 1.5% of their mean and the barriers by 5% of theirs. In narrower gaps those were 1.3%, 7% and 27%, the last mostly in a few cases. Cross-sections typically moved under twofold, but at worst by over 10⁵ (in Ge). By the later, fuller set of those repeats, about one in nine distances between the minima, and one in seven Huang–Rhys factors, moved by 10% or more. Searching 26 crossings in all coordinates changed their barriers by about 20% of their mean, and lowered 5 by over 0.1 eV. In a small cell, VASP's HSE06 repeated 172 sums of the two relaxation energies to 0.3% of their mean in the wider gaps, and to 0.5% in the narrower. In one more it ended in another electronic state, and was 55% higher. A barrier that rests on an extended curve is rough. Searching 61 defects again, with three times the random moves, found a lower state at 7 of their 183 stable charges (4%).", "definitions": "Q is the mass-weighted distance along the straight line from the higher charge's minimum (x = 0) to the lower's (x = 1). A charge's relaxation energy is its energy at the other's structure above its own minimum. Its phonon energy is from the cell's curvature along Q about that minimum, and its Huang–Rhys factor counts the phonons in its relaxation. A barrier on the curves is the least classical energy at which the two states meet, with the carrier at its band's edge. Tunnelling or a crossing off the line can make a real activation energy far lower, and a repulsive centre's field adds to it. Marcus's is (released − λ)²/4λ, for the mean relaxation energy λ, where the two are within twofold. A capture is inverted if it releases more than the final charge's relaxation energy. Light's energies are vertical ones, between the level and that band's edge. They're given where they lie in the gap and both charges keep the carrier on the defect, and don't show that it glows. A width is at half height, for a Gaussian. It takes one vibration along the line for all those in the cell, and so is narrower than they would give wherever soft and stiff ones both take part. A cross-section is for direct capture by many phonons alone, into one final structure, and is the coefficient over √(3kT/m), with the density-of-states mass. It leaves out capture through excited or hydrogen-like states, other vibrations, Auger capture and light, so a real one can be far larger. The carrier is taken to be in its band, though many oxides trap holes by themselves. A host's atom between the sites, with an empty site beside it, has sometimes just swung aside by about 1 Å, with its bonds whole. A small v is a vacancy.", "notes_with_values_in_HSE06_unless_they_name_another_method": ["Some of these results are doubtful; see the notes after them."], "band_gap_eV": {"HSE06": 7.82, "DD-r²SCAN": 10.58, "HISS": 8.97, "r²SCAN": 6.61}, "level_above_valence_band_eV": {"HSE06": 2.46, "DD-r²SCAN": 4.04, "HISS": 3.04, "r²SCAN": 1.71}, "distance_between_the_minima_u½Å": {"HSE06": 3.86, "DD-r²SCAN": 3.81, "HISS": 3.8, "r²SCAN": 3.67}, "longest_move_of_an_atom_Å": {"HSE06": 0.41, "DD-r²SCAN": 0.42, "HISS": 0.42, "r²SCAN": 0.38}, "part_of_each_relaxation_energy_from_ions_beyond_the_cell_eV": 0.33, "states": [{"charge": 1, "net_spin_μB": 1, "structure_in_HSE06": "One S lies 0.81 Å from a 2-fold site of O, with 1 O at 1.64 Å and 1 Si at 2.31 Å. One Mg lies between the sites, with 5 O at 1.84 to 2.37 Å. A 4-fold site of Si is empty, 1.46 Å from the S and 1.58 Å from the Mg. Those two atoms are 2.99 Å apart.", "relaxation_energy_eV": {"HSE06": 1.38, "DD-r²SCAN": 1.5, "HISS": 1.48, "r²SCAN": 1.2}, "phonon_energy_meV": {"HSE06": 28, "DD-r²SCAN": 30, "HISS": 29, "r²SCAN": 27}, "Huang_Rhys_factor": {"HSE06": 40.0, "DD-r²SCAN": 42.0, "HISS": 42.0, "r²SCAN": 35.0}}, {"charge": 0, "net_spin_μB": 0, "structure_in_HSE06": "One S lies 0.74 Å from a 2-fold site of O, with 1 O at 1.72 Å and 1 Si at 2.16 Å. One Mg lies between the sites, with 4 O at 1.84 to 2.21 Å. A 4-fold site of Si is empty, 1.66 Å from the S and 1.40 Å from the Mg. Those two atoms are 3.02 Å apart.", "relaxation_energy_eV": {"HSE06": 1.68, "DD-r²SCAN": 1.83, "HISS": 1.78, "r²SCAN": 1.55}, "phonon_energy_meV": {"HSE06": 25, "DD-r²SCAN": 27, "HISS": 26, "r²SCAN": 25}, "Huang_Rhys_factor": {"HSE06": 56.0, "DD-r²SCAN": 58.0, "HISS": 57.0, "r²SCAN": 51.0}}], "electron_capture": {"reaction": "Mg_Si–S_O(+1) + e⁻ → Mg_Si–S_O(0)", "centre": "attractive", "energy_released_eV": {"HSE06": 5.36, "DD-r²SCAN": 6.54, "HISS": 5.94, "r²SCAN": 4.9}, "barrier_rests_on_an_extended_curve_in": "DD-r²SCAN and HISS", "Marcus's_barrier_eV": {"HSE06": 2.4, "DD-r²SCAN": "over 2.5", "HISS": "over 2.5", "r²SCAN": 2.26}, "emitted_light_eV": {"HSE06": 3.68, "DD-r²SCAN": 4.72, "HISS": 4.15, "r²SCAN": 3.35}, "its_width_at_0_K_eV": {"HSE06": 0.7, "DD-r²SCAN": 0.73, "HISS": 0.72, "r²SCAN": 0.68}, "absorbed_light_that_frees_the_carrier_eV": {"HSE06": 6.74, "DD-r²SCAN": 8.04, "HISS": 7.42, "r²SCAN": 6.1}, "doubts_on_the_cross_section": "In HSE06 the capture releases over three times its relaxation energy, where one vibration gives far too little, and other routes usually take over. An attractive centre often captures much faster through its hydrogen-like states.", "direct_multiphonon_cross_section_at_300_K_cm²": {"HSE06": "under 1e-24", "DD-r²SCAN": "under 1e-24", "HISS": "under 1e-24", "r²SCAN": "under 1e-24"}, "in_HSE06": {"coupling_eV_per_u½Å": 0.0099, "coupling_taken_at": "Mg_Si–S_O(0)", "Sommerfeld_factor_at_300_K": 25.0}}, "hole_capture": {"reaction": "Mg_Si–S_O(0) + h⁺ → Mg_Si–S_O(+1)", "centre": "neutral", "energy_released_eV": {"HSE06": 2.46, "DD-r²SCAN": 4.04, "HISS": 3.04, "r²SCAN": 1.71}, "barrier_rests_on_an_extended_curve_in": "HSE06 and DD-r²SCAN", "barrier_on_the_curves_eV": {"r²SCAN": 0.08}, "Marcus's_barrier_eV": {"HSE06": 0.14, "DD-r²SCAN": 0.85, "HISS": 0.3, "r²SCAN": 0.02}, "emitted_light_eV": {"HSE06": 1.08, "DD-r²SCAN": 2.54, "HISS": 1.56, "r²SCAN": 0.51}, "its_width_at_0_K_eV": {"HSE06": 0.58, "DD-r²SCAN": 0.6, "HISS": 0.6}, "absorbed_light_that_frees_the_carrier_eV": {"HSE06": 4.14, "DD-r²SCAN": 5.87, "HISS": 4.82, "r²SCAN": 3.25}, "direct_multiphonon_cross_section_at_300_K_cm²": {"HSE06": 6.1e-18, "DD-r²SCAN": "under 1e-24", "HISS": 6.9e-20, "r²SCAN": 3.5e-16}, "in_HSE06": {"coupling_eV_per_u½Å": 0.0053, "coupling_taken_at": "Mg_Si–S_O(+1)", "Sommerfeld_factor_at_300_K": 1.0, "coefficient_at_300_K_cm³_per_s": 3.5e-11, "cross_section_cm²": {"150 K": 4e-18, "450 K": 1.1e-17}, "its_activation_energy_near_300_K_eV": 0.03}}, "agreement_between_methods": {"the_level_lies": {"in the gap's lower half": "HSE06, DD-r²SCAN, HISS and r²SCAN"}, "the_lower_barrier_on_the_curves_is": {"the hole's": "HSE06, DD-r²SCAN, HISS and r²SCAN"}, "the_electron's_capture_is": {"inverted": "HSE06, DD-r²SCAN, HISS and r²SCAN"}, "the_hole's_capture_is": {"inverted": "HSE06, DD-r²SCAN, HISS and r²SCAN"}, "range_of_λ_among_the_hybrids_as_percent_of_its_mean": 8}, "atoms_in_HSE06": {"orbital_that_takes_the_carrier": "By Löwdin's projections at x = 0.5 and one k-point, which can make like atoms differ, it has 60% on S1 (mostly p) and 23% on O2 (mostly p), and 0% on the half of the atoms that is furthest from the defect.", "bonds_and_near_distances_that_change_most_Å_from_+1_to_0": ["S1–O2 2.31 → 2.94", "O5–Mg1 2.370 → 2.703", "Si1–S1 2.305 → 2.164", "O1–Mg1 2.215 → 2.076", "O2–Mg1 1.952 → 1.853", "O4–Mg1 2.134 → 2.212", "O1–S1 1.639 → 1.715"], "columns": "atom | place at x = 0, in Å from the defect's middle | move to x = 1, in Å | moments at x = 0 and 1, in μB | Bader charges likewise", "nearest_atoms": ["S1 | -0.55 -0.99 -0.95 | 0.03 -0.11 -0.21 | 0.56 0.00 | 0.46 -0.12", "Mg1 | 0.42 1.13 0.93 | -0.13 -0.19 -0.02 | 0.01 0.00 | 1.77 1.76", "O2 | -0.84 -0.32 1.25 | 0.00 0.00 0.41 | 0.25 0.00 | -1.45 -1.65", "O3 | 1.94 0.12 0.62 | 0.04 0.12 0.04 | 0.00 0.00 | -1.65 -1.65", "O4 | -0.51 2.43 2.34 | -0.02 -0.01 -0.02 | 0.00 0.00 | -1.69 -1.70", "Si1 | 1.14 -2.35 -1.72 | 0.00 0.01 -0.06 | 0.04 0.00 | 3.21 3.21", "O5 | 1.33 3.32 0.95 | 0.06 0.09 0.07 | 0.00 0.00 | -1.69 -1.69", "O6 | -2.39 0.75 3.03 | -0.20 0.10 0.08 | 0.02 0.00 | -1.67 -1.67"]}, "curves_in_HSE06": {"columns": "x | Q in u½Å | the cell's energy in eV above its own minimum, of Mg_Si–S_O(+1) | of Mg_Si–S_O(0). Brackets mark a point that the curve leaves out, as one charge's electrons are changing their state there or before it, and a dash one that wasn't obtained.", "points": ["-1.16 | -4.45 | 2.662 | (7.884)", "-0.88 | -3.39 | 1.420 | 5.914", "-0.61 | -2.34 | 0.630 | 4.106", "-0.34 | -1.30 | 0.177 | 2.642", "0.00 | 0.00 | 0.000 | 1.351", "0.25 | 0.96 | 0.081 | 0.715", "0.50 | 1.93 | 0.299 | 0.301", "0.75 | 2.89 | 0.627 | 0.072", "1.00 | 3.86 | 1.045 | 0.000", "1.35 | 5.19 | 1.737 | 0.130", "1.75 | 6.73 | (2.643) | 0.601", "2.14 | 8.24 | (3.668) | 1.416", "2.52 | 9.74 | – | 2.622"]}, "host_crystal": {"primitive_cell_Å": ["4.9192 0.0000 0.0000", "-2.4596 4.2602 0.0000", "0.0000 0.0000 5.4160"], "supercell_matrix": [[-2, 1, 0], [-2, -3, 0], [2, 1, 2]], "nearest_image_Å": 13, "means_over_directions_in_r²SCAN": {"optical_permittivity": 2.4, "static_permittivity": 4.5, "mean_longitudinal_optical_phonon_meV": 124}, "masses_of_one_band_and_valley_in_HSE06": {"electron": {"density_of_states": 0.49, "harmonic_mean": 0.49}, "hole": {"density_of_states": 4.2, "harmonic_mean": 3.0}}}, "notes_on_the_results": {"notes_with_values_in_HSE06_unless_they_name_another_method": ["This Mg_Si–S_O(+1) lies 0.16 eV above the lowest that was found at that charge, and so is metastable. The level between the two charges' lowest states is at 2.62 eV from the valence band's edge.", "In Mg_Si–S_O(+1), Mg has left its site.", "Mg_Si–S_O(+1) is never the lowest charge (a negative U), by at least 0.01 eV: +2 and 0 are equal at 2.62 eV from the valence band's edge.", "In Mg_Si–S_O(0), Mg has left its site.", "A level that involves a strongly relaxed state can depend on the cell. "]}, "run_times": ["HSE06 relaxation and search for lower electronic states in our DFT code, 4 runs (144 atoms): 19 to 29 s each on one H100.", "HSE06 in our DFT code: both charges' relaxations, the points of both curves, and the searches for lower electronic states (144 atoms): 148 s on one H100.", "HSE06 relaxation of the perfect supercell, and band edges in the primitive cell, in our DFT code (144 atoms): 15 s on one H200.", "HSE06 electron–phonon couplings with the band edges in our DFT code (144 atoms): 107 s on one H100.", "DD-r²SCAN in our DFT code: both charges' relaxations, the points of both curves, and the searches for lower electronic states (144 atoms): 182 s on one H100.", "DD-r²SCAN relaxation of the perfect supercell, and band edges in the primitive cell, in our DFT code (144 atoms): 14 s on one H200.", "HISS in our DFT code: both charges' relaxations, the points of both curves, and the searches for lower electronic states (144 atoms): 209 s on one H100.", "HISS relaxation of the perfect supercell, and band edges in the primitive cell, in our DFT code (144 atoms): 24 s on one H200.", "r²SCAN in our DFT code: both charges' relaxations, the points of both curves, and the searches for lower electronic states (144 atoms): 656 s on 32 vCPUs (AMD EPYC 9755).", "r²SCAN relaxation of the perfect supercell, and band edges in the primitive cell, in our DFT code (144 atoms): 10 s on 32 vCPUs (AMD EPYC)."]}